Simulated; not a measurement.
{"formula": "Cs3Ag2NpBr9", "space_group": "P-3m1", "property": "a calculation that gave no result", "of": {"calculation": "an absorption spectrum", "settings": {"gap": "HSE06", "wavelength": 589, "thickness": 500}}, "method": {"name": "an absorption spectrum, for the crystal as relaxed in r²SCAN+rVV10", "program": "dft"}, "notes": ["The remaining notes are on the crystal's structure and ground state.", "A partly filled 5f shell has several states in r²SCAN, and a calculation can end in one that is up to 0.1 eV per atom above the lowest, with another gap and another ranking of the magnetic orders.", "The ground state's moments on neptunium are the spins alone, without the orbital moments that spin–orbit coupling brings. The real moments on neptunium, and their order, may be quite different, or they may vanish.", "With moments on an open 5f shell, the gap in r²SCAN+rVV10 was typically one to two thirds of HSE06's in our tests, both without spin–orbit coupling, which may narrow them.", "r²SCAN+rVV10 can choose the wrong magnetic order, or give one to a crystal that really has none."], "caution": "The crystal's structure or ground state is in some doubt; see the notes after the results.", "structure": {"cell": {"a": 7.878, "c": 9.705}, "sites": [["Cs", "1a", 0, 0, 0], ["Cs", "2d", "1/3", "2/3", 0.297], ["Ag", "2d", "1/3", "2/3", 0.8507], ["Np", "1b", 0, 0, 0.5], ["Br", "3e", 0.5, 0, 0], ["Br", "6i", 0.1666, 0.8334, 0.6626]], "relaxed_in": "r²SCAN+rVV10", "starting_structure": "a calculated one from the Alexandria database"}, "ground_state": {"method": "r²SCAN+rVV10", "program": "dft", "energy_above_hull_meV_per_atom": 29, "magnetic_order": "antiferromagnetic"}, "notes_on_the_results": {"notes": ["The electrons settled in another state when the spectrum was calculated.", "The remaining notes are on the crystal's structure and ground state.", "The ground state's band edges weren't searched for again with spin–orbit coupling, so its gap with that may be too wide."]}, "run_times": {"this_calculation": ["r²SCAN+rVV10 single point with independent-particle optics, with its SCF unconverged (30 atoms, 45 k-points, 201 empty bands, spin-polarised): 10 min on 16 vCPUs (Intel Xeon).", "r²SCAN+rVV10 single point with independent-particle optics (30 atoms, 45 k-points, 1 k-point for the optics, 74 empty bands, spin-polarised): 17 min on 16 vCPUs (Intel Xeon).", "Together these used 7.4 vCPU-hours."]}}